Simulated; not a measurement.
{"material": "I4/mmm TiH₂(101) on Pmn2₁ WTe₂(001)", "family": "joints between two conductors", "design": {"substrate": "WTe2", "film": "TiH2", "fit": 1}, "method": "One abrupt interface between two stoichiometric slabs in vacuum, at 0 K, with the film strained to the substrate. Indices are on the axes of each space group's standard setting. Each crystal was relaxed beforehand in r²SCAN+rVV10 in VASP. The learned potential PET-MAD ranked its faces and endings, and with D3 chose the arrangement, and but for magnetic metals and some other magnets set the film's thinning and inner displacements and each slab's far face, which DFT holds as they are. r²SCAN+rVV10 in our DFT code (PAW, 480 eV, dipole correction) relaxed up to 6 Å on each side of the interface, and the same atoms of each slab alone, for up to three pairs of endings. The values are those of the pair with the highest work of separation less the cost of its two cuts, which is the potential's less what the bare slabs gain in DFT.", "check_against_measurements": {"summary": "The works were compared with published values for 30 pairs. The 6 pairs of solid elements, whose values rest on estimated surface energies, were 0.27 J/m² off (root mean square), but the 24 of a metal on a carbide, nitride or boride, mostly measured as liquid drops and then raised by 28% (the median by which the solid metals' calculated surface energies exceed their liquids' measured surface tensions), were 1.3 J/m² too high on average, and their differences hardly beat predicting none (1.15 against 1.26 J/m²). The work functions of 41 faces, nearly all of elements, were 0.31 eV off, and 0.11 eV too low on average. Works between other compounds, and the distance, are unchecked. About a fifth of the library was added after this comparison: most of its magnets, ordered alloys and semimetals, every crystal of over 24 atoms, and those with Pr, Nd or a noble gas.", "properties": {"work of separation": {"bar": "missed, with an error in a change of 1.18 J/m², against a bar of 0.45 and 1.44 for predicting no change", "least_change_taken_as_resolved": "1.45 J/m²"}, "contact potential": {"bar": "missed, with an error in a change of 0.41 eV, against a bar of 0.30 and 0.82 for predicting no change", "least_change_taken_as_resolved": "0.45 eV"}}}, "warnings": ["Nothing tests how far the two crystals would react in time, or whether this interface could be grown. Other faces, endings or oxygen contents can give very different values."], "caution": "Some of these results are doubtful; see the notes after them.", "substrate": {"formula": "WTe2", "space_group": "Pmn2_1", "lattice_lengths_A": [3.497, 6.279, 14.387], "face": "(001)", "cells_in_the_ending": 1, "outer_planes_before_relaxing": "Te, Te at 0.6 Å, W₂ at 2.1 Å", "on_the_relaxed_bare_face": "each element's outermost atom lies at a depth of 0.0 Å for Te and 2.0 Å for W", "bare_work_function_eV": 4.67}, "film": {"formula": "TiH2", "space_group": "I4/mmm", "lattice_lengths_A": [3.194, 3.194, 4.168], "face": "(101)", "cells_in_the_ending": 1, "outer_planes_before_relaxing": "H, Ti at 0.6 Å, H at 1.3 Å, H at 2.5 Å", "on_the_relaxed_bare_face": "each element's outermost atom lies at a depth of 0.0 Å for H and 0.9 Å for Ti", "note": "The lattice lengths are the unstrained crystal's, and the bare levels the strained film's.", "bare_work_function_eV": 4.2}, "fit": "8 cells of TiH₂(101) on 3 of WTe₂(001), with [010] along [010], in 65.9 Å² and 132 atoms; the film is strained by −0.1% and −1.7% in the plane and +0.8% along its normal", "values": {"work_of_separation_J_per_m2": 0.53, "shortest_distance_across_A": 2.6, "contact_potential_eV": -0.47}, "standard_errors": {}, "definitions": {"work_of_separation_J_per_m2": "The energy to part the interface into two relaxed slabs, with the film still strained.", "shortest_distance_across_A": "The shortest distance between an atom of the substrate and one of the film.", "contact_potential_eV": "The film's work function less the substrate's, on the bare faces that join."}, "search": ["the learned potential PET-MAD, with D3's dispersion, relaxed 32 placings, and has a work of separation of 0.74 J/m² for this one", "WTe₂ ends, before relaxing and in one cell of its face, in Te, Te at 0.6 Å, W₂ at 2.1 Å", "TiH₂ ends, before relaxing and in one cell of its face, in H, Ti at 0.6 Å, H at 1.3 Å, H at 2.5 Å"], "other_endings": [], "bonding": "shortest distance across 2.60 Å (H–Te, the film's atom first); contacts within 1.17 times their covalent radii and 0.7 Å of both atoms' shortest: Ti–Te 6.1 per nm² at 2.95–3.47 Å", "structure": {"cell_A": [[0.0, 6.279, 0.0], [-10.49, 0.0, 0.0], [0.0, 0.0, 35.84]], "symbols": "Te Te W W Te Te Te Te W W Te Te Te Te W W Te Te Te Te W W Te Te Te Te W W Te Te Te Te W W Te Te H Ti H H Ti H H Ti H H Ti H H Ti H H Ti H H Ti H H Ti H H Ti H H Ti H H Ti H H Ti H H Ti H H Ti H H Ti H H Ti H H Ti H H Ti H H Ti H H Ti H H Ti H H Ti H H Ti H H Ti H H Ti H H Ti H H Ti H H Ti H H Ti H H Ti H H Ti H H Ti H", "substrate_atoms": 36, "positions_from_the_learned_potential_A": [[-5.24, 1.88, 6.68], [-6.99, 4.99, 7.28], [-6.99, 2.51, 8.65], [-5.25, 0.27, 8.86], [-5.25, 4.06, 10.22], [-6.99, 0.9, 10.84], [-7.01, 3.36, 13.95], [-5.18, 0.33, 14.45], [-5.13, 2.79, 15.86], [-6.88, 5.1, 15.98], [-6.95, 1.26, 17.35], [-5.32, 4.38, 18.0], [-1.74, 1.88, 6.68], [-3.49, 4.99, 7.28], [-3.49, 2.51, 8.65], [-1.75, 0.27, 8.86], [-1.75, 4.06, 10.22], [-3.5, 0.9, 10.84], [-3.5, 3.53, 13.87], [-1.82, 0.32, 14.43], [-1.8, 2.78, 15.83], [-3.5, 5.09, 16.11], [-3.48, 1.29, 17.48], [-1.71, 4.31, 18.01], [-8.73, 1.88, 6.68], [-10.49, 4.99, 7.28], [-10.48, 2.51, 8.65], [-8.74, 0.27, 8.86], [-8.75, 4.06, 10.22], [0.0, 0.9, 10.84], [-0.03, 3.44, 13.87], [-8.79, 0.3, 14.51], [-8.86, 2.79, 15.88], [-0.15, 5.09, 16.0], [-0.1, 1.24, 17.41], [-8.74, 4.59, 17.86], [-5.6, 2.27, 29.16], [-3.83, 2.26, 28.37], [-7.3, 2.26, 27.75], [-3.73, 2.26, 26.52], [-7.2, 2.27, 25.85], [-5.41, 2.26, 25.21], [-7.1, 2.26, 23.95], [-5.33, 2.27, 23.3], [-3.54, 2.26, 22.64], [-5.28, 2.26, 21.4], [-6.17, 0.74, 20.72], [-7.0, 2.32, 20.1], [-0.35, 2.27, 29.16], [-9.08, 2.26, 28.37], [-2.05, 2.26, 27.75], [-8.98, 2.26, 26.52], [-1.95, 2.27, 25.85], [-0.16, 2.26, 25.21], [-1.85, 2.26, 23.96], [-0.08, 2.26, 23.32], [-8.79, 2.26, 22.66], [-0.04, 2.28, 21.42], [-0.83, 0.72, 20.76], [-1.73, 2.24, 20.12], [-8.22, 3.84, 29.16], [-6.46, 3.83, 28.37], [-9.92, 3.83, 27.75], [-6.36, 3.83, 26.52], [-9.82, 3.84, 25.85], [-8.03, 3.83, 25.21], [-9.72, 3.83, 23.95], [-7.95, 3.84, 23.3], [-6.17, 3.83, 22.65], [-7.89, 3.83, 21.4], [-8.75, 2.25, 20.8], [-9.68, 3.78, 20.21], [-5.6, 5.41, 29.16], [-3.83, 5.4, 28.37], [-7.3, 5.4, 27.75], [-3.73, 5.4, 26.52], [-7.2, 5.4, 25.85], [-5.41, 5.4, 25.21], [-7.11, 5.4, 23.96], [-5.35, 5.4, 23.33], [-3.55, 5.41, 22.73], [-5.31, 5.43, 21.42], [-6.09, 3.85, 20.75], [-6.99, 5.42, 20.12], [-2.97, 3.84, 29.16], [-1.21, 3.83, 28.37], [-4.67, 3.83, 27.75], [-1.11, 3.83, 26.52], [-4.57, 3.84, 25.85], [-2.79, 3.83, 25.21], [-4.48, 3.83, 23.95], [-2.69, 3.82, 23.34], [-0.92, 3.83, 22.67], [-2.68, 3.8, 21.44], [-3.5, 2.19, 20.75], [-4.29, 3.82, 20.31], [-0.35, 5.41, 29.16], [-9.08, 5.4, 28.37], [-2.05, 5.4, 27.75], [-8.98, 5.4, 26.52], [-1.95, 5.4, 25.85], [-0.16, 5.4, 25.21], [-1.85, 5.4, 23.96], [-0.07, 5.4, 23.31], [-8.79, 5.4, 22.63], [-0.04, 5.4, 21.4], [-0.94, 3.85, 20.77], [-1.76, 5.48, 20.29], [-8.22, 0.7, 29.16], [-6.46, 0.69, 28.37], [-9.92, 0.7, 27.75], [-6.36, 0.69, 26.52], [-9.82, 0.7, 25.85], [-8.03, 0.69, 25.21], [-9.72, 0.69, 23.95], [-7.94, 0.68, 23.31], [-6.17, 0.69, 22.62], [-7.92, 0.67, 21.4], [-8.77, 5.36, 20.72], [-9.56, 0.68, 20.1], [-2.97, 0.7, 29.16], [-1.21, 0.69, 28.37], [-4.67, 0.7, 27.75], [-1.11, 0.69, 26.52], [-4.57, 0.7, 25.85], [-2.79, 0.69, 25.21], [-4.48, 0.69, 23.95], [-2.69, 0.7, 23.33], [-0.92, 0.69, 22.64], [-2.62, 0.7, 21.44], [-3.51, 5.42, 20.9], [-4.39, 0.64, 20.13]], "relaxed_positions_A": [[-5.24, 1.88, 6.68], [-6.99, 4.99, 7.28], [-6.99, 2.51, 8.65], [-5.25, 0.27, 8.86], [-5.25, 4.06, 10.22], [-6.99, 0.9, 10.84], [-6.99, 3.59, 13.88], [-5.2, 0.52, 14.52], [-5.25, 3.0, 15.87], [-6.97, 5.25, 16.03], [-6.95, 1.4, 17.43], [-5.34, 4.57, 18.05], [-1.74, 1.88, 6.68], [-3.49, 4.99, 7.28], [-3.49, 2.51, 8.65], [-1.75, 0.27, 8.86], [-1.75, 4.06, 10.22], [-3.5, 0.9, 10.84], [-3.5, 3.69, 13.93], [-1.78, 0.5, 14.54], [-1.76, 3.0, 15.87], [-3.52, 5.23, 16.17], [-3.49, 1.49, 17.5], [-1.67, 4.54, 18.04], [-8.73, 1.88, 6.68], [-10.49, 4.99, 7.28], [-10.48, 2.51, 8.65], [-8.74, 0.27, 8.86], [-8.75, 4.06, 10.22], [0.0, 0.9, 10.84], [0.01, 3.59, 13.9], [-8.74, 0.53, 14.49], [-8.72, 2.99, 15.9], [0.01, 5.25, 16.04], [-0.03, 1.42, 17.41], [-8.72, 4.73, 17.99], [-5.66, 2.4, 29.38], [-3.9, 2.4, 28.58], [-7.36, 2.4, 27.97], [-3.8, 2.4, 26.74], [-7.26, 2.4, 26.06], [-5.47, 2.4, 25.42], [-7.13, 2.41, 24.15], [-5.34, 2.42, 23.48], [-3.56, 2.42, 22.81], [-5.25, 2.44, 21.53], [-6.12, 0.9, 20.91], [-6.97, 2.46, 20.22], [-0.41, 2.4, 29.38], [-9.14, 2.4, 28.58], [-2.12, 2.4, 27.97], [-9.04, 2.4, 26.74], [-2.02, 2.4, 26.06], [-0.23, 2.4, 25.42], [-1.88, 2.42, 24.15], [-0.09, 2.42, 23.51], [-8.8, 2.42, 22.85], [-0.02, 2.47, 21.57], [-0.8, 0.89, 20.95], [-1.69, 2.41, 20.18], [-8.28, 3.97, 29.38], [-6.52, 3.97, 28.58], [-9.98, 3.97, 27.97], [-6.42, 3.97, 26.74], [-9.88, 3.97, 26.06], [-8.1, 3.97, 25.42], [-9.74, 3.99, 24.15], [-7.95, 4.0, 23.5], [-6.18, 4.0, 22.81], [-7.85, 4.01, 21.55], [-8.69, 2.43, 20.99], [-9.64, 3.93, 20.32], [-5.66, 5.54, 29.38], [-3.9, 5.54, 28.58], [-7.36, 5.54, 27.97], [-3.8, 5.54, 26.74], [-7.26, 5.54, 26.06], [-5.47, 5.54, 25.42], [-7.13, 5.56, 24.15], [-5.36, 5.55, 23.51], [-3.56, 5.56, 22.9], [-5.28, 5.59, 21.58], [-6.05, 4.03, 20.85], [-6.96, 5.61, 20.21], [-3.04, 3.97, 29.38], [-1.28, 3.97, 28.58], [-4.74, 3.97, 27.97], [-1.18, 3.97, 26.74], [-4.64, 3.97, 26.06], [-2.85, 3.97, 25.42], [-4.51, 3.98, 24.15], [-2.71, 3.98, 23.51], [-0.94, 3.99, 22.83], [-2.66, 3.96, 21.59], [-3.48, 2.38, 20.85], [-4.25, 4.02, 20.34], [-0.41, 5.54, 29.38], [-9.14, 5.54, 28.58], [-2.12, 5.54, 27.97], [-9.04, 5.54, 26.74], [-2.02, 5.54, 26.06], [-0.23, 5.54, 25.42], [-1.88, 5.56, 24.16], [-0.09, 5.55, 23.5], [-8.8, 5.55, 22.81], [-0.01, 5.56, 21.56], [-0.93, 4.04, 20.89], [-1.74, 5.66, 20.38], [-8.28, 0.83, 29.38], [-6.52, 0.83, 28.58], [-9.98, 0.83, 27.97], [-6.42, 0.83, 26.74], [-9.88, 0.83, 26.06], [-8.1, 0.83, 25.42], [-9.75, 0.84, 24.15], [-7.96, 0.84, 23.49], [-6.19, 0.85, 22.81], [-7.89, 0.82, 21.55], [-8.74, 5.52, 20.85], [-9.55, 0.87, 20.21], [-3.04, 0.83, 29.38], [-1.28, 0.83, 28.58], [-4.74, 0.83, 27.97], [-1.18, 0.83, 26.74], [-4.64, 0.83, 26.06], [-2.85, 0.83, 25.42], [-4.51, 0.85, 24.15], [-2.71, 0.86, 23.52], [-0.93, 0.86, 22.84], [-2.61, 0.89, 21.6], [-3.46, 5.59, 21.07], [-4.34, 0.8, 20.23]], "largest_force_eV_per_A": 0.056}, "notes_on_the_results": {"warnings": ["WTe₂ has few states at its Fermi level, which its faces, strain or doping can therefore move, and it's calculated without spin–orbit coupling."]}, "run_times": ["structure search with the learned potential PET-MAD and D3 (132 atoms): 205 s on 16 vCPUs (AMD EPYC).", "r²SCAN+rVV10 relaxation of a slab in our DFT code, 3 runs (36 to 132 atoms): 89 to 585 s each on 16 vCPUs (Intel Xeon).", "r²SCAN+rVV10 single point of a slab in our DFT code (132 atoms): 349 s on 60 vCPUs (Intel Xeon).", "r²SCAN+rVV10 single point of a slab in our DFT code, 2 runs (36 to 96 atoms): 65 to 81 s each on 16 vCPUs (AMD EPYC)."]}